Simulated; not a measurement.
{"material": "amorphous SiO₂/largely crystalline HfO₂ with an oxide layer of 50% La and 50% Sm", "family": "dipole layers between amorphous silica and largely crystalline hafnia", "design": {"dopant": "La", "codopant": "Sm", "share": 50}, "added_cations_1e14_per_cm2": {"La": 3.63, "Sm": 3.63}, "method": "Learned potentials made this structure. NEP89 quenched the two films, and PET-MAD relaxed them, and then, with every mass set to 25 u, melted the middle of the stack at 5000 K, held it at 3200 K for 4.5 ps, cooled it to 1400 K in 9 ps and then to 100 K, and relaxed it. r²SCAN in our DFT code at 500 eV (PAW, Γ point, dipole correction) then relaxed it for up to 12 steps, towards 0.12 eV/Å. Atoms tagged 0 stayed where the potentials put them, and those tagged 2 moved as one body. The undoped stacks' and crystalline oxides' values were calculated beforehand in our DFT code, with the same PAW files. A threshold shift is the vacuum step of a blank, which is the same stack with a layer of HfO₂, less this stack's. The learned potential is poor for open 4f shells, so it melted Y in place of Sm, and only the DFT relaxation tells the two apart. There Sm is trivalent, with its 4f electrons held in the core, so their levels are left out of the gap.", "check_against_measurements": "This method missed its check: for six elements, differences between mean shifts were 0.32 V off, where 0.25 was allowed and predicting no change gives 0.44. That supports a large change's direction, and not its size. The other quantities are unchecked. No measured shift was compared for Sm.", "limits": "There is no silicon channel, gate metal or fixed charge, and the layer was put at the interface by hand. The potentials have no explicit long-range electrostatics. PET-MAD's energies favour large dipoles more than r²SCAN's do, so it probably exaggerates differences between layers. The slab's free faces can set its gap. The melt's height is fixed by an assumed volume for each oxide, which the added thickness mostly repeats.", "note": "This is one small glass. Its step scatters from glass to glass by 0.6 to 1.2 V, depending on the layer, so only the mean of many is a prediction. A state's shares are as our DFT code divides it among the atoms, and another division would give other shares.", "caution": "Some of these results are doubtful; see the notes after them.", "zero_of_the_shifts": "The blank only adds HfO₂ to HfO₂, which should shift nothing, yet its vacuum step lies 0.26 ± 0.05 V from that of the stack with no layer, for an unknown cause. So the zero of these shifts is unsure by about that much, and those from the blank were mostly more negative than the measured ones.", "threshold_shift_of_all_cells_V": {"mean": -0.546, "standard_error": 0.072, "cells": 128, "mean_from_the_stack_with_no_layer": -0.282}, "r2SCAN": {"vacuum_step_hafnia_less_silica_eV": -0.249, "slab_gap_eV": 3.953, "highest_filled_state_shares": {"Si": 0.0, "O": 0.94, "Hf": 0.03, "La": 0.01, "Sm": 0.02}, "lowest_empty_state_shares": {"Si": 0.11, "O": 0.53, "Hf": 0.01, "La": 0.29, "Sm": 0.07}, "threshold_shift_V": -1.224, "largest_force_left_eV_per_angstrom": 0.089, "dopants": {"La": {"effective_coordination_number": 5.72, "oxygen_bond_angstrom": 2.448, "share_of_its_oxygens_on_Si": 0.36, "share_of_its_oxygens_on_Hf": 0.64}, "Sm": {"effective_coordination_number": 4.74, "oxygen_bond_angstrom": 2.294, "share_of_its_oxygens_on_Si": 0.35, "share_of_its_oxygens_on_Hf": 0.71}}, "Si_O_Si_bridges": 43, "oxygens_on_one_Si": 10, "O_O_bonds": 0}, "structure_from_the_learned_potentials": {"cell_angstrom": [10.5, 10.5, 29.0], "elements": "Si Si O O O O O Si O O Si O O O Si O O O Si O O Si Si O O O O Si O O O O Si O Si O Si O Si O O O O O Si O Si Si Si O O Si Si O O O O O O Si O O O O O Si O Si Si O Si O O O O Hf O Hf Hf Hf O O O O O O Hf Hf Hf O O O Hf Hf Hf O O O O O Hf O O O O Hf Hf O O Hf O Hf O O O Hf Hf O O O Hf Hf O O Hf O Hf Hf O Hf O Hf O O O O O O O O O O O O O O La Sm La O Sm O O La O O Sm O O O O Sm O La", "tags": "00011101010000001100100100011011000111101101111110000000010110110001011022212212211211211212211211212222111122221212121212111122212211111111222211111111111111111111", "positions_angstrom": [[7.484, 8.54, 6.013], [7.099, 0.85, 6.002], [1.597, 6.34, 5.671], [5.956, 0.863, 12.088], [5.313, 4.61, 11.956], [8.724, 10.407, 11.973], [4.735, 9.194, 8.68], [1.973, 9.111, 11.5], [6.748, 2.186, 5.135], [9.941, 1.975, 11.076], [2.865, 2.581, 6.138], [6.34, 3.605, 7.246], [8.898, 7.745, 6.06], [1.711, 3.65, 5.701], [1.023, 4.974, 6.312], [5.766, 0.5, 6.901], [2.864, 5.704, 12.082], [7.969, 4.786, 11.836], [5.43, 6.338, 5.776], [4.28, 2.982, 5.498], [6.78, 2.74, 10.72], [6.027, 9.98, 8.152], [9.657, 0.68, 7.832], [8.99, 4.098, 14.048], [5.428, 6.012, 7.392], [2.886, 7.628, 7.628], [1.308, 4.886, 7.914], [3.708, 4.361, 11.66], [1.246, 6.39, 10.179], [9.919, 5.189, 6.12], [6.525, 0.362, 9.442], [0.186, 5.293, 12.386], [6.574, 5.019, 8.028], [10.076, 2.051, 8.626], [5.82, 3.424, 5.705], [1.719, 2.491, 9.999], [5.831, 1.334, 10.578], [3.083, 3.128, 12.438], [1.363, 6.213, 11.781], [6.456, 7.503, 5.347], [4.324, 1.665, 9.954], [10.18, 4.418, 9.736], [7.07, 8.876, 7.561], [1.257, 7.8, 12.238], [6.633, 4.345, 11.037], [6.478, 5.059, 9.614], [9.097, 5.316, 12.983], [4.889, 1.339, 15.422], [9.763, 0.311, 10.822], [3.097, 2.569, 7.737], [2.08, 8.963, 5.541], [1.762, 10.338, 6.372], [2.645, 7.499, 6.023], [8.332, 1.097, 7.021], [2.472, 10.2, 7.816], [7.482, 9.965, 5.201], [10.321, 6.966, 8.071], [2.574, 8.781, 10.054], [4.007, 6.961, 5.334], [0.454, 5.704, 8.997], [1.412, 6.09, 16.04], [2.395, 1.121, 5.617], [9.536, 10.304, 9.262], [3.635, 4.157, 10.007], [0.201, 0.15, 6.701], [9.241, 6.435, 6.95], [7.943, 5.784, 7.641], [0.138, 2.855, 9.854], [3.154, 8.936, 8.549], [0.731, 10.21, 11.362], [3.22, 2.718, 9.356], [5.884, 4.93, 5.049], [5.612, 4.14, 21.935], [5.614, 7.64, 21.928], [8.139, 0.647, 22.129], [0.249, 7.409, 19.908], [8.136, 7.645, 22.126], [4.355, 0.64, 23.512], [5.272, 0.666, 19.757], [9.605, 4.143, 23.524], [2.885, 7.637, 22.119], [0.983, 10.261, 17.913], [3.903, 7.088, 19.013], [0.364, 0.653, 21.931], [1.704, 4.382, 18.153], [6.933, 4.156, 18.114], [4.356, 4.138, 23.517], [8.271, 2.269, 18.567], [2.805, 9.166, 18.598], [5.645, 2.392, 23.892], [9.66, 2.437, 20.046], [0.361, 4.14, 21.941], [9.605, 7.643, 23.513], [8.24, 6.0, 18.355], [0.34, 4.152, 19.734], [3.206, 2.386, 23.947], [1.479, 5.834, 20.388], [4.311, 5.785, 15.97], [0.397, 9.395, 23.875], [6.042, 2.343, 14.758], [1.773, 9.391, 22.408], [0.363, 7.639, 21.93], [2.889, 0.643, 22.121], [3.206, 9.388, 23.933], [9.457, 4.062, 18.175], [0.291, 0.667, 19.741], [5.634, 4.036, 19.772], [9.113, 1.818, 16.677], [8.455, 5.898, 23.945], [9.608, 0.644, 23.515], [5.616, 0.65, 21.933], [1.769, 2.39, 22.421], [9.09, 6.151, 16.584], [5.644, 9.391, 23.88], [1.231, 9.333, 15.106], [7.021, 5.893, 22.417], [2.962, 2.609, 18.19], [8.136, 4.144, 22.138], [4.316, 2.487, 19.888], [3.206, 5.893, 23.943], [5.599, 7.72, 19.816], [7.024, 9.395, 22.416], [3.533, 0.591, 18.422], [1.461, 7.485, 18.335], [0.214, 0.684, 16.15], [6.885, 2.489, 20.275], [4.354, 7.638, 23.507], [1.769, 5.888, 22.42], [8.458, 9.394, 23.944], [3.006, 6.099, 17.423], [0.395, 5.895, 23.892], [7.021, 2.394, 22.423], [4.28, 9.369, 19.992], [9.324, 7.917, 18.541], [6.707, 7.388, 18.123], [1.32, 9.351, 20.284], [9.478, 5.794, 19.972], [3.322, 8.366, 16.833], [6.747, 9.433, 20.201], [1.619, 2.313, 19.931], [8.457, 2.393, 23.951], [5.645, 5.892, 23.884], [0.397, 2.39, 23.894], [2.885, 4.139, 22.135], [0.142, 1.166, 14.146], [9.225, 9.507, 15.826], [9.808, 8.997, 13.629], [5.555, 4.178, 16.338], [7.57, 9.548, 17.545], [1.473, 2.169, 16.711], [0.169, 7.804, 16.628], [2.913, 9.782, 12.593], [4.368, 2.369, 16.607], [7.734, 1.957, 13.186], [8.921, 6.855, 13.4], [6.569, 5.864, 20.266], [3.473, 9.252, 14.93], [3.488, 0.992, 14.608], [9.036, 0.339, 18.916], [4.255, 4.394, 18.227], [5.413, 10.33, 15.702], [2.058, 1.375, 13.063], [6.529, 1.025, 18.216], [0.028, 4.21, 16.107]]}, "structure_after_r2SCAN": {"cell_angstrom": [10.5, 10.5, 29.0], "elements": "Si Si O O O O O Si O O Si O O O Si O O O Si O O Si Si O O O O Si O O O O Si O Si O Si O Si O O O O O Si O Si Si Si O O Si Si O O O O O O Si O O O O O Si O Si Si O Si O O O O Hf O Hf Hf Hf O O O O O O Hf Hf Hf O O O Hf Hf Hf O O O O O Hf O O O O Hf Hf O O Hf O Hf O O O Hf Hf O O O Hf Hf O O Hf O Hf Hf O Hf O Hf O O O O O O O O O O O O O O La Sm La O Sm O O La O O Sm O O O O Sm O La", "tags": "00011101010000001100100100011011000111101101111110000000010110110001011022212212211211211212211211212222111122221212121212111122212211111111222211111111111111111111", "positions_angstrom": [[7.484, 8.54, 6.013], [7.099, 0.85, 6.002], [1.597, 6.34, 5.671], [5.988, 0.818, 12.075], [5.318, 4.55, 11.954], [8.614, 10.323, 11.803], [4.735, 9.194, 8.68], [1.909, 9.05, 11.432], [6.748, 2.186, 5.135], [9.964, 1.911, 11.059], [2.865, 2.581, 6.138], [6.34, 3.605, 7.246], [8.898, 7.745, 6.06], [1.711, 3.65, 5.701], [1.023, 4.974, 6.312], [5.766, 0.5, 6.901], [2.87, 5.667, 12.08], [7.972, 4.898, 11.664], [5.43, 6.338, 5.776], [4.28, 2.982, 5.498], [6.791, 2.724, 10.657], [6.027, 9.98, 8.152], [9.657, 0.68, 7.832], [8.87, 3.949, 13.843], [5.428, 6.012, 7.392], [2.886, 7.628, 7.628], [1.308, 4.886, 7.914], [3.709, 4.308, 11.676], [1.247, 6.347, 10.18], [9.919, 5.189, 6.12], [6.549, 0.354, 9.421], [0.173, 5.22, 12.345], [6.574, 5.019, 8.028], [10.076, 2.051, 8.626], [5.82, 3.424, 5.705], [1.73, 2.435, 9.992], [5.866, 1.315, 10.585], [3.062, 3.096, 12.465], [1.364, 6.148, 11.781], [6.456, 7.503, 5.347], [4.35, 1.639, 9.941], [10.189, 4.384, 9.725], [7.07, 8.876, 7.561], [1.253, 7.738, 12.224], [6.628, 4.306, 11.007], [6.411, 5.038, 9.595], [9.059, 5.231, 12.874], [4.791, 1.101, 15.367], [9.714, 0.275, 10.756], [3.097, 2.569, 7.737], [2.08, 8.963, 5.541], [1.762, 10.338, 6.372], [2.645, 7.499, 6.023], [8.332, 1.097, 7.021], [2.472, 10.2, 7.816], [7.482, 9.965, 5.201], [10.321, 6.966, 8.071], [2.513, 8.711, 9.999], [4.007, 6.961, 5.334], [0.444, 5.684, 8.999], [1.16, 5.815, 15.793], [2.395, 1.121, 5.617], [9.521, 10.265, 9.199], [3.618, 4.126, 10.02], [0.201, 0.15, 6.701], [9.241, 6.435, 6.95], [7.943, 5.784, 7.641], [0.154, 2.824, 9.864], [3.154, 8.936, 8.549], [0.636, 10.096, 11.305], [3.238, 2.683, 9.365], [5.884, 4.93, 5.049], [5.323, 3.871, 21.695], [5.326, 7.372, 21.688], [7.851, 0.378, 21.889], [-0.048, 7.143, 19.681], [7.848, 7.376, 21.886], [4.067, 0.371, 23.272], [4.998, 0.421, 19.523], [9.317, 3.874, 23.284], [2.597, 7.368, 21.879], [0.706, 10.027, 17.68], [3.62, 6.905, 18.755], [0.076, 0.384, 21.691], [1.428, 4.111, 17.925], [6.678, 3.912, 17.927], [4.068, 3.869, 23.278], [7.989, 2.033, 18.34], [2.512, 8.922, 18.407], [5.357, 2.123, 23.652], [9.371, 2.164, 19.835], [0.072, 3.871, 21.701], [9.317, 7.374, 23.273], [7.963, 5.749, 18.157], [0.063, 3.888, 19.517], [2.917, 2.117, 23.707], [1.199, 5.566, 20.147], [4.0, 5.664, 15.724], [0.108, 9.126, 23.635], [5.957, 2.087, 14.738], [1.485, 9.122, 22.168], [0.075, 7.37, 21.69], [2.601, 0.374, 21.882], [2.918, 9.119, 23.693], [9.184, 3.808, 17.989], [0.004, 0.419, 19.52], [5.355, 3.793, 19.541], [8.827, 1.671, 16.387], [8.167, 5.629, 23.706], [9.32, 0.375, 23.276], [5.328, 0.381, 21.693], [1.481, 2.121, 22.181], [8.799, 5.866, 16.384], [5.356, 9.122, 23.64], [1.022, 9.36, 14.806], [6.733, 5.624, 22.177], [2.716, 2.371, 17.96], [7.848, 3.875, 21.898], [4.039, 2.245, 19.638], [2.918, 5.624, 23.704], [5.32, 7.475, 19.583], [6.736, 9.126, 22.176], [3.258, 0.336, 18.187], [1.166, 7.199, 18.129], [-0.056, 0.472, 15.959], [6.599, 2.232, 20.037], [4.066, 7.369, 23.267], [1.48, 5.619, 22.18], [8.17, 9.125, 23.704], [2.717, 5.861, 17.212], [0.107, 5.626, 23.652], [6.733, 2.125, 22.183], [4.01, 9.13, 19.78], [9.028, 7.665, 18.319], [6.408, 7.118, 17.874], [1.034, 9.089, 20.043], [9.197, 5.534, 19.767], [2.879, 8.126, 16.605], [6.481, 9.17, 19.931], [1.334, 2.039, 19.678], [8.169, 2.124, 23.711], [5.356, 5.623, 23.644], [0.109, 2.121, 23.654], [2.597, 3.87, 21.895], [-0.25, 1.109, 13.965], [8.951, 9.366, 15.551], [9.64, 8.89, 13.402], [5.359, 4.061, 16.07], [7.28, 9.282, 17.312], [1.273, 1.929, 16.406], [-0.088, 7.576, 16.352], [2.894, 9.762, 12.432], [4.204, 2.156, 16.492], [7.836, 1.754, 13.379], [8.89, 6.726, 13.412], [6.291, 5.616, 20.03], [3.37, 8.998, 14.713], [3.426, 0.794, 14.508], [8.787, 0.119, 18.596], [3.981, 4.219, 18.009], [5.291, 10.072, 15.628], [1.897, 1.313, 13.053], [6.262, 0.777, 17.992], [-0.205, 3.949, 15.943]]}, "notes_on_the_results": {"known_limit": "Where our DFT code holds a lanthanide's 4f shell in the core, it uses pslibrary's PAW files with an added f projector. That projector was set by agreement with VASP, so a repeat in VASP isn't wholly independent. "}, "run_times": ["melt and quench of 2 cells with the learned potential PET-MAD, 64 runs (164 atoms): 2,513 to 6,662 s each on 4 vCPUs (AMD EPYC, Intel Xeon).", "r²SCAN relaxation in our DFT code, 128 runs (164 atoms): 166 to 1,082 s each on 16 vCPUs (AMD EPYC, Intel Xeon).", "HSE06 single point in our DFT code, 4 runs (164 atoms): 564 to 1,004 s each on 16 vCPUs (AMD EPYC, Intel Xeon)."]}